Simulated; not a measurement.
{"material": "amorphous SiO₂/largely crystalline HfO₂ with an oxide layer of 50% Mg and 50% Sc, at 10.9×10¹⁴ cations/cm²", "family": "thinner and thicker dipole layers between amorphous silica and largely crystalline hafnia", "design": {"dopant": "Sc", "codopant": "Mg", "share": 50, "cations": 12}, "added_cations_1e14_per_cm2": {"Mg": 5.44, "Sc": 5.44}, "method": "Learned potentials made this structure. NEP89 quenched the two films, and PET-MAD relaxed them, and then, with every mass set to 25 u, melted the middle of the stack at 5000 K, held it at 3200 K for 4.5 ps, cooled it to 1400 K in 9 ps and then to 100 K, and relaxed it. r²SCAN at 500 eV (PAW, Γ point, dipole correction) then relaxed it for up to 12 steps, towards 0.12 eV/Å. Atoms tagged 0 stayed where the potentials put them, and those tagged 2 moved as one body. The undoped stacks' and crystalline oxides' values were calculated beforehand in the DFT code, with the same PAW files. A threshold shift is the vacuum step of a blank, which is the same stack with a layer of HfO₂, less this stack's. The blank's layer has as many cations as this one. What HSE06 adds to the blank is taken from a blank with eight. No cell was tested for whether bonds still join the silica to the hafnia.", "check_against_measurements": "At this dose the method failed its check. With La, Al and Y, mean shifts from the blank were 0.37 V off, where predicting no shift gives 0.29, though the three came out in the measured order. From the stack with no layer, which wasn't the check's zero, they were 0.20 V off. The measured values were interpolated or scaled from other doses, and the other elements and quantities are unchecked at this one. Measured with Mg alone, in other stacks: −0.2 V (Ritzenthaler et al., ICICDT 2015) and −0.5 V (Sato et al., VLSI Symposium 2008), both at unknown doses. Measured with Sc alone, in other stacks: −0.05 V for a whole film of its oxide, with fixed charge taken out (Adachi et al., ECS Transactions 11(4), 157, 2007).", "limits": "There is no silicon channel, gate metal or fixed charge, and the layer was put at the interface by hand. The potentials have no explicit long-range electrostatics. PET-MAD's energies favour large dipoles more than r²SCAN's do, so it probably exaggerates differences between layers. The slab's free faces can set its gap. The melt's height is fixed by an assumed volume for each oxide, which the added thickness mostly repeats.", "note": "This is one small glass. Its step scatters from glass to glass by 0.6 to 1.2 V, depending on the layer, so only the mean of many is a prediction. A state's shares are as the DFT code divides it among the atoms, and another division would give other shares.", "zero_of_the_shifts": "The blank only adds HfO₂ to HfO₂, which should shift nothing, yet its vacuum step lies 0.41 ± 0.05 V from that of the stack with no layer, for an unknown cause. So the zero of these shifts is unsure by about that much, and those from the blank were mostly more negative than the measured ones.", "threshold_shift_of_all_cells_V": {"mean": -0.558, "standard_error": 0.078, "cells": 127, "mean_from_the_stack_with_no_layer": -0.146}, "r2SCAN": {"vacuum_step_hafnia_less_silica_eV": -0.087, "slab_gap_eV": 3.996, "highest_filled_state_shares": {"O": 0.94, "Si": 0.0, "Hf": 0.05, "Mg": 0.0, "Sc": 0.0}, "lowest_empty_state_shares": {"O": 0.61, "Si": 0.13, "Hf": 0.05, "Mg": 0.13, "Sc": 0.09}, "threshold_shift_V": -1.569, "largest_force_left_eV_per_angstrom": 0.05, "dopants": {"Mg": {"effective_coordination_number": 4.08, "oxygen_bond_angstrom": 2.022, "share_of_its_oxygens_on_Si": 0.5, "share_of_its_oxygens_on_Hf": 0.5}, "Sc": {"effective_coordination_number": 4.58, "oxygen_bond_angstrom": 2.059, "share_of_its_oxygens_on_Si": 0.27, "share_of_its_oxygens_on_Hf": 0.73}}, "Si_O_Si_bridges": 42, "oxygens_on_one_Si": 12, "O_O_bonds": 0}, "structure_from_the_learned_potentials": {"cell_angstrom": [10.5, 10.5, 29.0], "elements": "O Si O O Si O O O O O O O Si Si O O Si Si O O Si O O O O O O Si Si O Si Si O Si Si Si O Si O O O Si Si O O O O O Si Si O O Si Si O O O O O O Si O O O O Si O O O O Si O O O O Hf O O Hf O O O O O O O Hf O O O O O O Hf O O O O Hf O O O Hf Hf O O Hf Hf O O O O O O O O Hf O Hf O Hf Hf O Hf O Hf O Hf O Hf Hf O Hf O O Hf O Hf Hf O O Hf O Hf O Mg Sc Sc Mg O O O O O Sc O Mg O O O Sc O Mg O Mg O Mg O Sc O Sc", "tags": "111010100010011100000100100111111011000101011111000100100001010010110010122222112211112221212122112212111122211111121222122221212111212122211211111111111111111111111111111", "positions_angstrom": [[4.38, 4.192, 10.568], [2.244, 8.433, 11.95], [0.603, 3.032, 11.929], [10.174, 3.996, 5.128], [4.367, 4.492, 12.203], [6.128, 1.006, 5.606], [5.824, 1.699, 10.176], [4.032, 7.667, 8.229], [0.287, 7.834, 7.444], [8.171, 8.088, 7.794], [5.35, 3.376, 12.827], [9.475, 1.37, 5.519], [5.433, 10.312, 6.5], [3.25, 3.749, 9.393], [10.088, 8.795, 9.704], [8.655, 9.786, 11.574], [9.619, 8.668, 8.194], [2.504, 10.096, 6.762], [2.319, 4.42, 5.507], [2.261, 8.677, 5.96], [0.765, 8.012, 5.9], [6.997, 7.005, 9.877], [1.303, 0.606, 6.389], [10.314, 9.224, 5.289], [7.549, 4.886, 11.378], [5.412, 8.695, 6.183], [7.575, 3.194, 5.43], [1.827, 5.688, 13.177], [0.768, 1.443, 12.071], [3.024, 2.176, 9.297], [7.658, 6.45, 11.286], [8.757, 0.755, 10.79], [10.046, 4.161, 9.784], [4.936, 7.294, 6.925], [5.924, 6.75, 13.532], [0.663, 4.318, 10.955], [6.409, 2.52, 7.732], [6.594, 1.3, 8.794], [6.242, 6.45, 7.372], [1.983, 4.533, 10.052], [8.523, 5.543, 8.352], [9.753, 8.574, 11.272], [10.264, 0.127, 6.173], [8.112, 0.95, 9.325], [0.618, 5.472, 12.101], [2.214, 0.998, 11.509], [1.638, 5.782, 14.758], [9.173, 7.097, 11.365], [9.132, 2.937, 5.837], [0.816, 5.0, 5.76], [6.099, 10.469, 7.983], [2.449, 8.153, 10.349], [6.217, 2.586, 6.107], [9.75, 4.507, 8.226], [2.496, 7.079, 12.747], [9.269, 3.171, 7.441], [0.504, 5.069, 7.358], [4.152, 6.164, 6.049], [0.719, 6.55, 5.196], [4.505, 9.71, 10.049], [3.755, 4.588, 6.279], [0.621, 3.113, 15.351], [2.544, 9.824, 8.354], [3.454, 4.271, 7.843], [0.634, 8.82, 12.103], [7.463, 6.754, 8.365], [4.828, 5.992, 12.59], [10.397, 0.954, 10.67], [3.888, 0.28, 6.359], [4.923, 3.544, 5.781], [3.494, 8.765, 9.287], [9.679, 10.195, 7.636], [9.27, 0.432, 20.159], [2.651, 2.329, 21.852], [10.426, 2.321, 22.046], [4.055, 7.57, 22.342], [2.684, 0.572, 23.803], [7.935, 0.573, 23.803], [4.12, 10.113, 14.4], [6.603, 7.701, 19.978], [10.419, 5.817, 22.051], [7.929, 4.072, 23.817], [0.818, 5.406, 18.654], [9.244, 2.352, 17.427], [5.922, 5.452, 18.936], [3.422, 4.112, 19.943], [9.302, 4.068, 22.342], [2.679, 4.069, 23.812], [0.245, 0.566, 23.861], [3.479, 6.117, 17.88], [2.643, 5.815, 21.855], [8.054, 10.051, 15.036], [7.893, 5.815, 21.856], [7.67, 5.914, 19.835], [7.902, 2.331, 21.856], [10.426, 9.316, 22.043], [6.572, 0.513, 19.484], [3.833, 7.463, 20.224], [1.393, 2.32, 23.434], [7.932, 7.568, 23.807], [8.732, 5.703, 18.038], [5.491, 7.575, 23.872], [5.103, 0.347, 18.243], [10.245, 0.727, 18.437], [5.773, 6.994, 16.704], [0.187, 0.947, 13.499], [4.055, 4.072, 22.341], [6.644, 2.323, 23.439], [5.172, 9.32, 22.05], [4.097, 3.935, 15.745], [1.571, 0.18, 18.902], [0.547, 7.792, 16.71], [1.352, 7.734, 19.599], [6.505, 4.0, 16.743], [3.931, 9.13, 18.246], [0.241, 7.569, 23.867], [4.728, 4.158, 17.576], [5.495, 0.572, 23.864], [9.307, 7.566, 22.339], [5.488, 4.072, 23.87], [7.804, 9.449, 19.67], [4.061, 0.574, 22.338], [2.68, 7.568, 23.809], [6.639, 5.821, 23.442], [5.176, 2.324, 22.049], [6.654, 8.792, 15.911], [5.169, 5.823, 22.056], [2.621, 9.269, 19.777], [2.65, 9.319, 21.854], [2.486, 5.906, 19.673], [5.188, 7.448, 18.564], [5.491, 0.429, 13.035], [1.392, 9.316, 23.434], [9.267, 9.351, 18.163], [7.902, 9.319, 21.855], [9.948, 3.958, 18.539], [0.238, 4.067, 23.868], [9.312, 0.568, 22.337], [6.642, 9.32, 23.436], [0.787, 2.578, 19.087], [0.016, 0.323, 16.26], [1.388, 5.816, 23.438], [9.068, 7.479, 20.163], [9.616, 1.991, 15.423], [5.431, 8.128, 14.335], [1.41, 0.127, 14.905], [7.408, 0.713, 13.531], [2.226, 7.212, 16.032], [6.74, 3.165, 11.361], [8.954, 4.223, 20.184], [5.279, 10.441, 16.081], [6.572, 5.61, 14.493], [6.988, 7.334, 12.477], [8.083, 1.746, 11.849], [4.328, 0.653, 11.335], [4.24, 2.233, 18.138], [2.538, 3.198, 14.845], [2.58, 9.001, 15.189], [7.781, 2.371, 14.572], [8.249, 7.592, 15.987], [2.712, 2.197, 19.685], [6.502, 9.111, 17.928], [9.567, 9.041, 16.144], [2.992, 1.214, 14.578], [1.695, 0.854, 9.559], [2.868, 4.382, 12.933], [6.024, 3.65, 14.773], [3.855, 0.5, 20.154], [10.246, 7.31, 18.465], [3.304, 9.495, 12.532], [7.343, 5.832, 16.386]]}, "structure_after_r2SCAN": {"cell_angstrom": [10.5, 10.5, 29.0], "elements": "O Si O O Si O O O O O O O Si Si O O Si Si O O Si O O O O O O Si Si O Si Si O Si Si Si O Si O O O Si Si O O O O O Si Si O O Si Si O O O O O O Si O O O O Si O O O O Si O O O O Hf O O Hf O O O O O O O Hf O O O O O O Hf O O O O Hf O O O Hf Hf O O Hf Hf O O O O O O O O Hf O Hf O Hf Hf O Hf O Hf O Hf O Hf Hf O Hf O O Hf O Hf Hf O O Hf O Hf O Mg Sc Sc Mg O O O O O Sc O Mg O O O Sc O Mg O Mg O Mg O Sc O Sc", "tags": "111010100010011100000100100111111011000101011111000100100001010010110010122222112211112221212122112212111122211111121222122221212111212122211211111111111111111111111111111", "positions_angstrom": [[4.422, 4.14, 10.358], [2.226, 8.342, 11.96], [0.44, 3.025, 11.991], [10.174, 3.996, 5.128], [4.375, 4.397, 11.973], [6.128, 1.006, 5.606], [5.857, 1.672, 10.181], [4.032, 7.667, 8.229], [0.287, 7.834, 7.444], [8.171, 8.088, 7.794], [5.287, 3.232, 12.618], [9.475, 1.37, 5.519], [5.433, 10.312, 6.5], [3.287, 3.592, 9.303], [10.115, 8.781, 9.695], [8.65, 9.726, 11.527], [9.619, 8.668, 8.194], [2.504, 10.096, 6.762], [2.319, 4.42, 5.507], [2.261, 8.677, 5.96], [0.765, 8.012, 5.9], [6.992, 7.003, 9.873], [1.303, 0.606, 6.389], [10.314, 9.224, 5.289], [7.578, 4.827, 11.293], [5.412, 8.695, 6.183], [7.575, 3.194, 5.43], [1.883, 5.536, 13.051], [0.736, 1.448, 12.061], [3.187, 2.005, 9.179], [7.674, 6.39, 11.244], [8.775, 0.703, 10.742], [9.997, 4.135, 9.775], [4.936, 7.294, 6.925], [5.842, 6.568, 13.365], [0.638, 4.22, 10.916], [6.409, 2.52, 7.732], [6.594, 1.3, 8.794], [6.242, 6.45, 7.372], [1.933, 4.176, 9.976], [8.523, 5.543, 8.352], [9.754, 8.512, 11.245], [10.264, 0.127, 6.173], [8.125, 0.93, 9.287], [0.688, 5.472, 11.941], [2.209, 1.122, 11.491], [1.704, 5.337, 14.63], [9.186, 7.035, 11.316], [9.132, 2.937, 5.837], [0.816, 5.0, 5.76], [6.099, 10.469, 7.983], [2.46, 8.053, 10.361], [6.217, 2.586, 6.107], [9.75, 4.507, 8.226], [2.466, 7.031, 12.861], [9.269, 3.171, 7.441], [0.504, 5.069, 7.358], [4.152, 6.164, 6.049], [0.719, 6.55, 5.196], [4.464, 9.704, 10.062], [3.755, 4.588, 6.279], [0.189, 3.03, 15.79], [2.544, 9.824, 8.354], [3.454, 4.271, 7.843], [0.614, 8.739, 12.108], [7.463, 6.754, 8.365], [4.812, 5.923, 12.278], [10.413, 0.917, 10.646], [3.888, 0.28, 6.359], [4.923, 3.544, 5.781], [3.474, 8.743, 9.299], [9.679, 10.195, 7.636], [9.247, -0.089, 19.902], [2.62, 1.824, 21.536], [10.394, 1.816, 21.731], [4.024, 7.066, 22.026], [2.652, 0.067, 23.487], [7.904, 0.068, 23.488], [4.03, 10.048, 14.38], [6.613, 7.209, 19.699], [10.388, 5.312, 21.735], [7.898, 3.567, 23.502], [0.807, 4.96, 18.292], [8.953, 1.75, 17.335], [5.895, 5.004, 18.684], [3.379, 3.651, 19.553], [9.271, 3.563, 22.026], [2.648, 3.564, 23.497], [0.213, 0.061, 23.546], [3.462, 5.73, 17.61], [2.612, 5.31, 21.539], [8.04, 9.791, 14.854], [7.861, 5.31, 21.541], [7.704, 5.398, 19.514], [7.871, 1.826, 21.541], [10.395, 8.811, 21.727], [6.556, 0.03, 19.338], [3.796, 6.994, 19.93], [1.362, 1.815, 23.119], [7.901, 7.064, 23.492], [8.706, 5.284, 17.663], [5.46, 7.07, 23.556], [5.103, -0.078, 18.085], [10.193, 0.266, 18.219], [5.774, 6.64, 16.45], [0.155, 0.903, 13.468], [4.024, 3.567, 22.026], [6.613, 1.818, 23.123], [5.141, 8.815, 21.734], [3.929, 3.62, 15.635], [1.545, -0.254, 18.667], [0.548, 7.407, 16.381], [1.323, 7.279, 19.252], [6.409, 3.658, 16.476], [3.91, 8.675, 17.946], [0.21, 7.064, 23.551], [4.676, 3.735, 17.435], [5.464, 0.067, 23.549], [9.276, 7.062, 22.023], [5.457, 3.567, 23.555], [7.784, 8.954, 19.4], [4.03, 0.069, 22.022], [2.649, 7.063, 23.494], [6.608, 5.316, 23.126], [5.145, 1.819, 21.733], [6.617, 8.466, 15.708], [5.137, 5.318, 21.74], [2.593, 8.797, 19.47], [2.618, 8.814, 21.538], [2.426, 5.454, 19.365], [5.18, 7.003, 18.324], [5.402, 0.344, 12.982], [1.361, 8.811, 23.118], [9.238, 8.867, 17.873], [7.87, 8.814, 21.539], [9.95, 3.491, 18.035], [0.207, 3.562, 23.552], [9.281, 0.063, 22.021], [6.611, 8.815, 23.12], [0.745, 2.125, 18.704], [-0.052, -0.037, 16.061], [1.357, 5.311, 23.123], [9.072, 6.968, 19.846], [9.395, 1.617, 15.38], [5.304, 7.892, 14.193], [1.328, -0.164, 14.741], [7.344, 0.44, 13.373], [2.295, 6.954, 15.845], [6.83, 3.095, 11.357], [9.005, 3.769, 19.785], [5.321, 10.191, 15.926], [6.385, 5.311, 14.234], [7.015, 7.22, 12.471], [8.097, 1.657, 11.818], [4.314, 0.701, 11.3], [4.23, 1.772, 17.902], [2.15, 3.138, 15.064], [2.58, 8.809, 15.104], [7.659, 2.063, 14.456], [8.19, 7.246, 15.617], [2.648, 1.704, 19.368], [6.474, 8.703, 17.703], [9.537, 8.649, 15.876], [2.821, 1.08, 14.629], [1.726, 0.849, 9.551], [2.881, 4.3, 12.62], [5.777, 3.358, 14.6], [3.83, 0.016, 19.859], [10.216, 6.839, 18.13], [3.191, 9.492, 12.498], [7.305, 5.461, 16.064]]}, "run_times": ["melt and quench of 2 cells with the learned potential PET-MAD, 64 runs (171 atoms): 2,186 to 6,576 s each on 4 vCPUs (AMD EPYC, Intel Xeon).", "r²SCAN relaxation, 127 runs (171 atoms): 106 to 808 s each on 16 vCPUs (AMD EPYC, Intel Xeon).", "HSE06 single point, 4 runs (171 atoms): 643 to 748 s each on 16 vCPUs (AMD EPYC)."]}